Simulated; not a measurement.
{"formula": "Rb4PrHo3Se8", "space_group": "R-3m", "property": "effective masses", "method": {"name": "r²SCAN+rVV10 without spin–orbit coupling or phonons, as the bare bands' conductivity masses, averaged over each edge's carriers at 300 K", "program": "Our DFT code and BoltzTraP2 26.3.1", "known_error": "We have no test with 4f electrons in the core, and in our tests against HSE06 with spin–orbit coupling, r²SCAN's mean masses were 8% off for the electrons of 12 semiconductors and 13% off for the holes of nine, which were mostly too light."}, "notes": ["A carrier's mass is the harmonic mean over directions.", "The distance to the next band is the least at one k-point, among the states within 0.1 eV of the edge.", "Real 4f levels, which are left out, can lie within the gap, and then take the place of a band edge.", "Spin–orbit coupling splits a degenerate valence top, and can make the holes' density-of-states mass lighter.", "The calculated cell is nearly 4 copies of a smaller one. That folds the bands, so the next band can be the same one, brought from another wavevector.", "The remaining notes are on the crystal's structure and ground state.", "Pr and Ho are calculated as trivalent, with their 4f electrons held in the core, so those moments and levels are left out. Their PAW files are pslibrary's, regenerated with an added f projector that was set by agreement with VASP.", "The gap in r²SCAN+rVV10 is usually too narrow, but the 4f levels that are left out, above all Pr's and Tb's, can really lie inside a wide gap, and make the real one narrower still."], "values": {"electron_mass_mₑ": 0.55, "electron_masses_by_direction_mₑ": {"in the ab plane": 0.49, "along c": 0.72}, "electron_density_of_states_mass_mₑ": 1.2, "effective_density_of_conduction_states_at_300_K_per_cm3": 3.3e+19, "distance_to_the_next_conduction_band_eV": 0.0, "hole_mass_mₑ": 0.71, "hole_masses_by_direction_mₑ": {"in the ab plane": 0.51, "along c": 3.3}, "hole_density_of_states_mass_mₑ": 1.4, "effective_density_of_valence_states_at_300_K_per_cm3": 4.2e+19, "distance_to_the_next_valence_band_eV": 0.0}, "structure": {"cell": {"a": 8.441, "c": 23.702}, "sites": [["Rb", "3a", 0, 0, 0], ["Rb", "9e", 0.5, 0, 0], ["Pr", "3b", 0, 0, 0.5], ["Ho", "9d", 0.5, 0, 0.5], ["Se", "6c", 0, 0, 0.2317], ["Se", "18h", 0.1615, 0.8385, 0.1002]], "relaxed_in": "r²SCAN+rVV10", "starting_structure": "a calculated one from the Alexandria database"}, "ground_state": {"method": "r²SCAN+rVV10", "program": "our DFT code", "energy_above_hull_meV_per_atom": 6, "magnetic_order_without_4f_moments": "none"}, "notes_on_the_results": {"notes": ["Two bands meet at the conduction bottom, to within 5 meV.", "Two bands meet at the valence top, to within 5 meV."]}, "run_times": {"this_property": ["Our DFT code, r²SCAN+rVV10 single point with band energies, 6 runs (16 atoms, 25 k-points): from 9 s (bands at 19 k-points) to 50 s (bands at 320 k-points) on 16 vCPUs (Intel Xeon), summing to 2.9 min.", "BoltzTraP2, band interpolation and Boltzmann transport (16 atoms, 6 bands, 510 irreducible k-points): 15 s on 4 vCPUs (AMD EPYC).", "Together these used 47 vCPU-minutes."]}}